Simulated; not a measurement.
{"formula": "PuPt", "space_group": "Cmcm", "property": "plasma frequency and Fermi velocity", "method": {"name": "r²SCAN", "program": "The DFT code and BoltzTraP2 26.3.1", "known_error": "In our tests on 28 metals, its plasma frequencies missed the measured ones by 13% in the median and were mostly too high, most of all in the magnets Fe and FeSn, at 1.7 and 2.6 times the measured."}, "notes": ["BoltzTraP2 interpolated the bands from 1300 irreducible k-points. The sums over the Fermi surface are at 300 K, without spin–orbit coupling. The plasma frequency is Drude's, unscreened. All electrons are taken to have one mean free path λ, which isn't calculated. Correlations that make electrons heavier are left out.", "In reality an actinide's 5f bands are much changed by spin–orbit coupling and by correlation, which are left out, so these figures are only a rough guide wherever those bands reach the Fermi level.", "These are the figures of the magnetic order that is given, and can change much with that order.", "The remaining notes are on the crystal's structure and ground state.", "A partly filled 5f shell has several states in r²SCAN, and a calculation can end in one that is up to 0.1 eV per atom above the lowest, with another gap and another ranking of the magnetic orders. In our tests, r²SCAN's volumes for metals with moments on plutonium ran from 6% too small to 10% too large.", "The ground state's moments on plutonium are the spins alone, without the orbital moments that spin–orbit coupling brings. The real moments on plutonium, and their order, may be quite different, and in many such metals they vanish.", "DFT can miss strong correlation in the 5f bands of plutonium, so the real states at the Fermi level may be quite different.", "r²SCAN can give a metal moments that are too large, or that the real one lacks, and can choose the wrong order."], "caution": "The crystal's structure or ground state is in some doubt; see the notes after the results.", "structure": {"cell": {"a": 3.883, "b": 10.869, "c": 4.392}, "sites": [["Pu", "4c", 0, 0.1375, 0.25], ["Pt", "4c", 0, 0.4102, 0.25]], "relaxed_in": "r²SCAN", "starting_structure": "a calculated one from the Materials Project"}, "values": {"plasma_frequency_eV": 3.42, "rms_fermi_velocity_1e5_m_per_s": 3.45, "resistivity_times_mean_free_path_1e-16_ohm_m2": 17.1, "lowest_plasma_frequency_eV": 2.52, "highest_plasma_frequency_eV": 4.09, "resistivity_times_mean_free_path_along_best_axis_1e-16_ohm_m2": 13.4, "resistivity_times_mean_free_path_along_worst_axis_1e-16_ohm_m2": 32.6}, "ground_state": {"method": "r²SCAN", "program": "dft", "energy_above_hull_meV_per_atom": 0, "magnetic_order": "antiferromagnetic", "kind_of_order_is_decided_in_this_method": false}, "notes_on_the_results": {"notes": ["The plasma frequency is 4.09 eV along a, 3.47 along c and 2.52 along b, with a root mean square of 3.42. On their own k-mesh, these sums have 0.87 states per eV and atom at the Fermi level.", "The resistivity times λ is 13.4 × 10⁻¹⁶ Ω m² along a, 14.3 along c and 32.6 along b, with a harmonic mean of 17.1.", "The remaining notes are on the crystal's structure and ground state.", "The magnetic order is undecided, since the lowest states are too close to rank with confidence.", "Spin–orbit coupling takes the ground state's density of states at the Fermi level from 0.85 to 1.10 per eV per atom. So large a change may come from a sharp peak, and is then unreliable."]}, "run_times": {"this_property": ["r²SCAN single point with band energies, 9 runs (8 atoms, 1,080 k-points, spin-polarised): from 74 s (bands at 320 k-points) to 1.8 min (bands at 480 k-points) on 16 vCPUs (AMD EPYC), summing to 13 min.", "BoltzTraP2, band interpolation and Boltzmann transport, 4 runs (8 atoms): from 6 s (16 bands, 82 irreducible k-points) to 17 s (18 bands, 1,300 irreducible k-points) on 4 vCPUs (AMD EPYC), summing to 39 s.", "Together these used 3.6 vCPU-hours."]}}